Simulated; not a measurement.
{"formula": "Y4FeIn", "space_group": "C2/c", "property": "altermagnetism and spin splitting", "method": {"name": "r²SCAN", "program": "dft", "known_error": "Its classing of a given order agreed with a second analysis for all 137 antiferromagnets in our tests, so it is as sure as the calculated order and structure."}, "notes": ["The remaining notes are on the crystal's structure and ground state.", "r²SCAN puts the magnetic metals Cr, Fe and Co too low in energy beside many of their compounds, so one that has been made can seem unstable, most of all where that element is among its competing phases.", "r²SCAN can give a metal moments that are too large, or that the real one lacks, and can choose the wrong order."], "structure": {"cell": {"a": 8.787, "b": 13.256, "c": 6.054, "beta": 108.88}, "sites": [["Y", "8f", 0.1078, 0.1716, 0.0533], ["Y", "8f", 0.2166, 0.4255, 0.3753], ["Fe", "4e", 0, 0.0005, 0.25], ["In", "4e", 0, 0.6268, 0.25]], "relaxed_in": "r²SCAN", "starting_structure": "a calculated one from the Alexandria database"}, "values": {"is_altermagnet": false, "largest_spin_moment_within_a_sphere_μB": 2.48}, "ground_state": {"method": "r²SCAN", "program": "dft", "energy_above_hull_meV_per_atom": 95, "magnetic_order": "antiferromagnetic"}, "notes_on_the_results": {"notes": ["In the calculated order, spins are parallel out to 6.05 Å, and opposed in all of the Fe–Fe pairs at 7.95 Å and in all at 7.98 Å. The real crystal's pattern can be another.", "It isn't an altermagnet, since a translation takes one spin's atoms to the other's, which makes the two spins' bands the same at every k-point. None of the orders that were searched is one."]}}